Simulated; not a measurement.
{"material": "BaCu2P4", "space_group": "Fddd (70)", "method": "Plane-wave PAW DFT in our DFT code, on a perfect, fully ordered crystal, which may really be disordered, or stable only at another pressure or temperature. The main method, r²SCAN, relaxed it at 0 K within its space group, and searched its primitive cell for a lower electronic or magnetic state. Its Fermi surface is in r²SCAN, PBEsol, LAK (the meta-GGA of Lebeda, Aschebrock and Kümmel), HSE06 and r²SCAN with spin–orbit coupling, all from that structure and any moments, with no further search. Spin–orbit coupling is left out unless it's named. The interpolated bands were cut into sheets at a row of energies, for a thermal mean at 295 K, and Chambers's formula was summed over the electrons' semiclassical orbits on them, without magnetic breakdown. Except in any section on phonons, the scattering isn't calculated. Every state is assumed to have either the same mean free path λ or the same relaxation time, whose size then cancels from the weak-field Hall coefficient.", "definitions": "The Hall tensor R is that of E = (R B) × J, and is negative for electrons. Its mean is a third of its trace. The Hall density is 1/|eR|, from that mean, and counts the carriers only for a single round pocket. ρλ is the resistivity times an equal path, and its mean is that of the mean conductivity. The Hall mobility is the size of the mean R over the mean resistivity, so in an anisotropic metal it mixes directions. It's left out where the anisotropy is extreme, or puts it above the mobility for every choice of axes. The ballistic conductance is per area of the named plane. x lies along a, y in the plane of a and b, and z at right angles to both.", "tests": "Our tests, as shares of a Hall tensor's largest component (or of 0.5e-10 m³/C, if that is more), for assumed scattering: in the main method, finer meshes and sheets moved about 4,000 metals' tensors at 0 K by a median 0.3%, about one in 100 by over 10%, and the worst by 56%. Our own sum over the triangles stands in for the orbits where the usual sheets failed, where ρλ differs over tenfold between directions, or where the tensors at 0 and 295 K lie very far apart. In PBEsol, VASP with BoltzTraP2 repeated 131 cells of up to 8 atoms within a median 2.5% for equal paths and 5% for equal times, though a tenth were over about 20% off, and the worst 73%. The finer settings moved the mean transverse magnetoresistance at 100 T nm by a median 0.3% of itself and up to 20%, where it's over 0.001%. HSE06's k-mesh is twice as coarse as the others', and neither it nor the phonons' meshes were tested.", "lab_check": "Our Hall coefficients missed their lab check, which was fixed beforehand for equal paths. In 15 nonmagnetic compounds at room temperature, two of them silicides and none an aluminide, the main method's differed from the measured ones by a median 59%, with one sign wrong, and 5 of 14 elements' signs were wrong too. For equal times the compounds' differed by 57%, with no sign wrong. With the phonons' own scattering they differed by 39%, with no sign wrong, in the 14 that gave a value. Most of the measurements are of films or were read off figures, and three doubtful ones were left out. Other studies of three of our worst misses, which we looked for only afterwards, differ from those used by up to tenfold and lie nearer to ours, so these figures may overstate our errors up to twofold.", "doubts": ["Some of these results are doubtful; see the notes after them."], "with_the_phonons'_scattering": "Its phonons weren't calculated, so its stability is unchecked too.", "Hall_coefficient_at_295_K_for_assumed_scattering_1e-10_m3_C": {"r²SCAN": {"equal_mean_free_paths": {"field along a": -7.93, "field along b": 7.18, "field along c": 5.3, "mean": 1.52}, "equal_relaxation_times": {"field along a": -13.0, "field along b": 9.01, "field along c": 4.58, "mean": 0.205}}, "PBEsol": {"equal_mean_free_paths": {"field along a": 2.78, "field along b": -0.093, "field along c": 19.8, "mean": 7.51}, "equal_relaxation_times": {"field along a": -7.24, "field along b": -5.52, "field along c": 3.12, "mean": -3.21}}, "LAK": {"equal_mean_free_paths": {"field along a": -22.7, "field along b": 24.6, "field along c": -4.84, "mean": -0.985}, "equal_relaxation_times": {"field along a": -19.8, "field along b": 38.5, "field along c": 10.9, "mean": 9.88}}, "HSE06": {"equal_mean_free_paths": {"field along a": -72.2, "field along b": 103.0, "field along c": -29.0, "mean": 0.635}, "equal_relaxation_times": {"field along a": -68.0, "field along b": 144.0, "field along c": 4.96, "mean": 27.0}}, "r²SCAN with spin–orbit coupling": {"equal_mean_free_paths": {"field along a": -7.82, "field along b": 6.98, "field along c": 5.52, "mean": 1.56}, "equal_relaxation_times": {"field along a": -13.0, "field along b": 8.61, "field along c": 4.55, "mean": 0.053}}}, "its_mean_for_equal_paths": {"sign": "The methods disagree on its sign.", "range_across_methods_1e-10_m3_C": 8.49, "as_percent_of_their_mean_size": 350.0, "equal_times_give_the_opposite_sign_in": ["PBEsol", "LAK"]}, "from_that_mean": {"r²SCAN": {"sign": "as of holes", "Hall_density_1e22_per_cm3": 4.12, "Hall_density_per_atom": 0.773, "Hall_mobility_for_each_nm_of_path_cm2_V_s": 0.155}, "r²SCAN with spin–orbit coupling": {"sign": "as of holes", "Hall_density_1e22_per_cm3": 4.0, "Hall_density_per_atom": 0.75, "Hall_mobility_for_each_nm_of_path_cm2_V_s": 0.16}}, "by_band_in_r²SCAN_for_equal_paths": {"about": "The bands near the Fermi level, upwards in energy, but for those with next to no part. Two that a screw axis sticks together on a face of the zone count as one.", "bands": [{"percent_of_the_conductivity": 0.8, "part_of_the_mean_Hall_coefficient_1e-10_m3_C": 3.67}, {"percent_of_the_conductivity": 49.1, "part_of_the_mean_Hall_coefficient_1e-10_m3_C": 41.3}, {"percent_of_the_conductivity": 50.1, "part_of_the_mean_Hall_coefficient_1e-10_m3_C": -43.5}]}, "magnetoresistance": {"about": "The rise of the resistivity in a field, in % and to no finer than 0.001, for equal paths. It depends only on the field times the path. A mean is over fields and currents along x, y and z. These values have no lab check.", "transverse_mean": {"r²SCAN": {"100 T nm": 1.8, "1000 T nm": 88.0}, "PBEsol": {"100 T nm": 2.0, "1000 T nm": 78.0}, "LAK": {"100 T nm": 1.6, "1000 T nm": 120.0}, "HSE06": {"100 T nm": 2.6, "1000 T nm": 200.0}, "r²SCAN with spin–orbit coupling": {"100 T nm": 1.8, "1000 T nm": 88.0}}, "longitudinal_mean": {"r²SCAN": {"100 T nm": 0.24, "1000 T nm": 5.8}, "PBEsol": {"100 T nm": 0.62, "1000 T nm": 13.0}, "LAK": {"100 T nm": 0.12, "1000 T nm": 3.0}, "HSE06": {"100 T nm": 0.071, "1000 T nm": 1.3}, "r²SCAN with spin–orbit coupling": {"100 T nm": 0.24, "1000 T nm": 5.8}}, "in_r²SCAN_at_100_T_nm": {"field along x": {"current along x": 0.32, "current along y": 1.8, "current along z": 1.2}, "field along y": {"current along x": 2.6, "current along y": 0.21, "current along z": 1.2}, "field along z": {"current along x": 2.3, "current along y": 1.6, "current along z": 0.19}}}, "Fermi_surface": {"r²SCAN": {"rho_lambda_1e-16_ohm_m2": {"along a": 106.0, "along b": 90.3, "along c": 98.2, "mean": 97.6}, "mean_speed_1e5_m_s": 4.14, "ballistic_conductance_1e15_S_m2": {"(001)": 0.0738, "(100)": 0.0706, "(010)": 0.0772, "(110)": 0.0762, "(101)": 0.0716, "(011)": 0.0798, "(111)": 0.0759}}, "PBEsol": {"rho_lambda_1e-16_ohm_m2": {"along a": 65.3, "along b": 57.6, "along c": 68.0, "mean": 63.3}, "mean_speed_1e5_m_s": 3.88, "ballistic_conductance_1e15_S_m2": {"(001)": 0.108, "(100)": 0.113, "(010)": 0.122, "(110)": 0.12, "(101)": 0.114, "(011)": 0.123, "(111)": 0.119}}, "LAK": {"rho_lambda_1e-16_ohm_m2": {"along a": 159.0, "along b": 138.0, "along c": 145.0, "mean": 147.0}, "mean_speed_1e5_m_s": 3.85, "ballistic_conductance_1e15_S_m2": {"(001)": 0.0502, "(100)": 0.0467, "(010)": 0.0515, "(110)": 0.0502, "(101)": 0.0477, "(011)": 0.0527, "(111)": 0.0501}}, "HSE06": {"rho_lambda_1e-16_ohm_m2": {"along a": 325.0, "along b": 285.0, "along c": 286.0, "mean": 298.0}, "mean_speed_1e5_m_s": 3.47, "ballistic_conductance_1e15_S_m2": {"(001)": 0.0255, "(100)": 0.0232, "(010)": 0.0254, "(110)": 0.0245, "(101)": 0.0236, "(011)": 0.0258, "(111)": 0.0245}}, "r²SCAN with spin–orbit coupling": {"rho_lambda_1e-16_ohm_m2": {"along a": 106.0, "along b": 90.3, "along c": 98.2, "mean": 97.6}, "mean_speed_1e5_m_s": 4.13, "ballistic_conductance_1e15_S_m2": {"(001)": 0.0738, "(100)": 0.0705, "(010)": 0.0772, "(110)": 0.0762, "(101)": 0.0716, "(011)": 0.0797, "(111)": 0.0759}}}, "at_0_K": {"Hall_coefficient_1e-10_m3_C": {"r²SCAN": {"equal_mean_free_paths": {"field along a": -11.6, "field along b": 5.12, "field along c": -4.7, "mean": -3.73}, "equal_relaxation_times": {"field along a": -14.0, "field along b": 9.79, "field along c": 5.16, "mean": 0.319}}, "PBEsol": {"equal_mean_free_paths": {"field along a": 9.21, "field along b": 8.95, "field along c": 28.6, "mean": 15.6}, "equal_relaxation_times": {"field along a": -7.32, "field along b": -4.58, "field along c": 3.65, "mean": -2.75}}, "LAK": {"equal_mean_free_paths": {"field along a": -24.6, "field along b": 27.0, "field along c": -6.09, "mean": -1.22}, "equal_relaxation_times": {"field along a": -21.7, "field along b": 43.7, "field along c": 12.0, "mean": 11.3}}, "HSE06": {"equal_mean_free_paths": {"field along a": -78.8, "field along b": 112.0, "field along c": -33.8, "mean": -0.213}, "equal_relaxation_times": {"field along a": -82.8, "field along b": 160.0, "field along c": -4.81, "mean": 24.1}}, "r²SCAN with spin–orbit coupling": {"equal_mean_free_paths": {"field along a": -11.6, "field along b": 4.81, "field along c": -4.75, "mean": -3.83}, "equal_relaxation_times": {"field along a": -14.0, "field along b": 9.25, "field along c": 5.07, "mean": 0.101}}}, "largest_change_of_a_component_with_finer_meshes_and_sheets_in_r²SCAN": {"equal_mean_free_paths": {"1e-10_m3_C": 0.043, "percent_of_the_largest_component": 0.4}, "equal_relaxation_times": {"1e-10_m3_C": 0.03, "percent_of_the_largest_component": 0.2}}}, "copper_calculated_likewise": {"Hall_coefficient_at_295_K_1e-10_m3_C": {"with_the_phonons'_scattering": {"r²SCAN": -0.399, "PBEsol": -0.389, "RPBE": -0.477}, "equal_mean_free_paths": {"r²SCAN": -0.357, "PBEsol": -0.358, "LAK": -0.35, "HSE06": -0.375}, "equal_relaxation_times": {"r²SCAN": -0.452, "PBEsol": -0.453, "LAK": -0.444, "HSE06": -0.472}}, "transverse_magnetoresistance_at_100_T_nm_percent": {"r²SCAN": 0.027, "PBEsol": 0.027, "LAK": 0.027, "HSE06": 0.028}}, "structure_in_r²SCAN": {"conventional_cell": {"lengths_A": [5.4356, 10.2021, 18.9454], "angles_deg": [90.0, 90.0, 90.0]}, "primitive_vectors_A": [[0.0, 5.1011, 9.4727], [2.7178, 0.0, 9.4727], [2.7178, 5.1011, 0.0]], "fractional_sites": [["Ba", 0.75, 0.75, 0.75], ["Ba", 0.5, 0.5, 0.5], ["Cu", 0.1283, 0.1283, 0.3717], ["Cu", 0.3717, 0.3717, 0.1283], ["Cu", 0.1217, 0.1217, 0.8783], ["Cu", 0.8783, 0.8783, 0.1217], ["P", 0.4532, 0.9382, 0.4277], ["P", 0.9382, 0.4532, 0.181], ["P", 0.4277, 0.181, 0.4532], ["P", 0.181, 0.4277, 0.9382], ["P", 0.7968, 0.3118, 0.8223], ["P", 0.3118, 0.7968, 0.069], ["P", 0.8223, 0.069, 0.7968], ["P", 0.069, 0.8223, 0.3118]]}, "notes_on_the_results": {"doubts": ["In HSE06 its Fermi surface is small, so a slight shift of its bands or slight doping could change these values greatly.", "In r²SCAN its bands' parts of the mean Hall coefficient for equal paths nearly cancel, so unequal scattering could change even its sign."]}, "run_times": ["r²SCAN relaxation of the crystal, with a search for lower electronic states, in our DFT code (14 atoms): 986 s on 32 vCPUs (Intel Xeon).", "r²SCAN Fermi sheets at 295 K, with their orbits in a magnetic field, in our DFT code (14 atoms): 154 s on 16 vCPUs (Intel Xeon).", "r²SCAN Fermi sheets at 0 K, with their orbits in a magnetic field, in our DFT code, 2 runs (14 atoms): 42 to 189 s each on 16 vCPUs (AMD EPYC, Intel Xeon).", "PBEsol Fermi sheets at 295 K, with their orbits in a magnetic field, in our DFT code (14 atoms): 115 s on 16 vCPUs (Intel Xeon).", "PBEsol Fermi sheets at 0 K, with their orbits in a magnetic field, in our DFT code (14 atoms): 40 s on 16 vCPUs (AMD EPYC).", "LAK Fermi sheets at 295 K, with their orbits in a magnetic field, in our DFT code (14 atoms): 212 s on 16 vCPUs (Intel Xeon).", "LAK Fermi sheets at 0 K, with their orbits in a magnetic field, in our DFT code (14 atoms): 110 s on 16 vCPUs (Intel Xeon).", "HSE06 Fermi sheets at 295 K, with their orbits in a magnetic field, in our DFT code (14 atoms): 392 s on 16 vCPUs (AMD EPYC).", "HSE06 Fermi sheets at 0 K, with their orbits in a magnetic field, in our DFT code (14 atoms): 583 s on 16 vCPUs (Intel Xeon).", "r²SCAN with spin–orbit coupling Fermi sheets at 295 K, with their orbits in a magnetic field, in our DFT code (14 atoms): 403 s on 16 vCPUs (Intel Xeon).", "r²SCAN with spin–orbit coupling Fermi sheets at 0 K, with their orbits in a magnetic field, in our DFT code (14 atoms): 231 s on 16 vCPUs (AMD EPYC)."]}